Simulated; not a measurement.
{"formula": "Ba5IrAg", "space_group": "C2/c", "property": "plasma frequency and Fermi velocity", "method": {"name": "r²SCAN", "program": "The DFT code and BoltzTraP2 26.3.1", "known_error": "In our tests on 28 metals, its plasma frequencies missed the measured ones by 13% in the median and were mostly too high, most of all in the magnets Fe and FeSn, at 1.7 and 2.6 times the measured."}, "notes": ["BoltzTraP2 interpolated the bands from 642 irreducible k-points. The sums over the Fermi surface are at 300 K, without spin–orbit coupling. The plasma frequency is Drude's, unscreened. All electrons are taken to have one mean free path λ, which isn't calculated. Correlations that make electrons heavier are left out."], "values": {"plasma_frequency_eV": 1.57, "rms_fermi_velocity_1e5_m_per_s": 2.78, "resistivity_times_mean_free_path_1e-16_ohm_m2": 58.1, "lowest_plasma_frequency_eV": 1.42, "highest_plasma_frequency_eV": 1.67, "resistivity_times_mean_free_path_along_best_axis_1e-16_ohm_m2": 50.5, "resistivity_times_mean_free_path_along_worst_axis_1e-16_ohm_m2": 68.4}, "structure": {"cell": {"a": 13.842, "b": 9.754, "c": 11.592, "beta": 113.89}, "sites": [["Ba", "4e", 0, 0.0883, 0.25], ["Ba", "8f", 0.0458, 0.2974, 0.9677], ["Ba", "8f", 0.2346, 0.063, 0.6351], ["Ir", "4a", 0, 0, 0], ["Ag", "4e", 0, 0.436, 0.25]], "relaxed_in": "r²SCAN", "starting_structure": "a calculated one from the Alexandria database"}, "ground_state": {"method": "r²SCAN", "program": "dft", "energy_above_hull_meV_per_atom": 47, "magnetic_order": "none"}, "notes_on_the_results": {"notes": ["The plasma frequency is 1.67 eV at 15° from c, 1.61 along b and 1.42 at 15° from the normal to the bc plane, with a root mean square of 1.57. On their own k-mesh, these sums have 0.62 states per eV and atom at the Fermi level.", "The resistivity times λ is 50.5 × 10⁻¹⁶ Ω m² at 13° from c, 58.1 along b and 68.4 at 13° from the normal to the bc plane, with a harmonic mean of 58.1."]}, "run_times": {"this_property": ["r²SCAN single point with band energies, 7 runs (14 atoms, 75 k-points): from 14 s (bands at 42 k-points) to 2.9 min (bands at 642 k-points) on 16 vCPUs, summing to 5.9 min.", "BoltzTraP2, band interpolation and Boltzmann transport, 4 runs (14 atoms, 9 bands): from 2 s (42 irreducible k-points) to 3 s (642 irreducible k-points) on 4 vCPUs (AMD EPYC), summing to 11 s.", "Together these used 95 vCPU-minutes."]}}